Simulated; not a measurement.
{"formula": "Th3Ni3Sn4", "space_group": "I-43d", "property": "relaxed structure and formation energy", "method": {"name": "r²SCAN", "program": "our DFT code", "known_error": "On alloys and other crystals with few anions or none in our tests, it missed measured formation enthalpies by 0.05 eV per atom and volumes by 1.5% on average. Its competing phases and elements may have used any of our builds. Put on one zero, their energies agreed within 0.13 meV per atom in nine of ten, but about one magnetic run in fifty ended in another state."}, "notes": ["A learned potential took the relaxation's first steps, and DFT finished it. No distortion of lower symmetry was looked for, except any that an order of spins or orbitals brings, so the crystal may be unstable against one.", "The values with spin–orbit coupling rest on a further run, with no atom moved. All the others leave it out. In our tests on ThN and ThTe, the coupling raised the formation energy by 0.01 eV per atom in our DFT code, but by 0.06 and 0.03 in VASP.", "The hull is built from a list of measured and predicted phases of these elements, in the same method. Most of those were relaxed by a learned potential and then loosely by DFT, which in a few left the potential's cell as it was.", "In our tests the cohesive energies of 22 transition metals missed by 0.4 eV per atom on average, and a compound carries its elements' errors in proportion.", "In our tests the cohesive energies of Th to Cm missed by up to 1 eV per atom.", "The states at the Fermi level are averaged over about 0.1 eV.", "The formation energy is relative to fcc Th, ferromagnetic fcc Ni and grey Sn.", "Our list of phases has no other structure of this formula, so none was compared.", "r²SCAN puts grey tin, the reference for Sn, about 0.1 eV per atom too far below white tin, the metal (against the real difference in Mehl et al., arXiv:2010.07168). So a metal's formation energy can be about 0.1 eV too high for each Sn atom, as our fit to measured intermetallics also finds, with a wide scatter. That changes its energy above the hull only where elemental Sn is a competing phase.", "Thorium has no stable isotope, so this crystal is radioactive."], "values": {"formation_energy_eV_per_atom": -0.639, "energy_above_hull_meV_per_atom": 20, "cohesive_energy_eV_per_atom": 5.12, "band_gap_eV": 0.0, "states_at_fermi_level_per_eV_per_atom": 1.08, "unenhanced_sommerfeld_coefficient_mJ_per_K2_per_mol_of_atoms": 2.54, "density_g_per_cm3": 9.94, "volume_Å3_per_atom": 22.51, "magnetic_order": "none", "formation_energy_with_spin_orbit_eV_per_atom": -0.647, "band_gap_with_spin_orbit_eV": 0.0, "states_at_fermi_level_with_spin_orbit_per_eV_per_atom": 1.04, "dimensions_of_bonding": 3, "is_polar": false, "nearest_neighbours_Å": {"Ni–Sn": 2.67, "Th–Ni": 2.96}, "neighbours": {"Th": "4 Ni at 2.96 Å and 8 Sn (4 at 3.27 and 4 at 3.41 Å)", "Ni": "4 Sn at 2.67 Å and 4 Th at 2.96 Å", "Sn": "3 Ni at 2.67 Å and 6 Th (3 at 3.27 and 3 at 3.41 Å)"}, "shortest_distances_of_other_pairs_Å": {"Sn–Sn": 3.66}, "lowest_mixture_of_other_formulas": [{"formula": "ThNiSn", "space_group": "F-43m", "share_of_atoms": 0.6, "formation_energy_eV_per_atom": -0.732, "structure_is_from": "the Materials Project"}, {"formula": "ThNi2Sn2", "space_group": "P4/nmm", "share_of_atoms": 0.25, "formation_energy_eV_per_atom": -0.53, "structure_is_from": "the Materials Project"}, {"formula": "ThSn2", "space_group": "Cmcm", "share_of_atoms": 0.15, "formation_energy_eV_per_atom": -0.583, "structure_is_from": "the Materials Project"}], "energy_above_that_mixture_meV_per_atom": 20}, "structure": {"cell": {"a": 9.656}, "sites": [["Th", "12a", 0.375, 0, 0.25], ["Ni", "12b", 0.875, 0, 0.25], ["Sn", "16c", 0.0768, 0.0768, 0.0768]], "relaxed_in": "r²SCAN", "before_relaxation": {"source": "a calculated one from the Materials Project", "space_group": "I-43d", "cell": {"a": 9.659}, "sites": [["Th", "12a", 0.375, 0, 0.25], ["Ni", "12b", 0.875, 0, 0.25], ["Sn", "16c", 0.0789, 0.0789, 0.0789]]}}, "notes_on_the_results": {"notes": ["The relaxed crystal is itself among the listed phases, one from the Materials Project, and the Materials Project or the COD lists a sample in its space group.", "No lower state came from starting with parallel or opposed spins."]}, "run_times": {"relaxation_and_ground_state": ["Our DFT code, r²SCAN single point, 7 runs (20 atoms): from 18 s (108 k-points, light settings) to 98 s (5×5×5 k-mesh, spin-polarised, light settings) on 4 vCPUs, summing to 4.5 min.", "Our DFT code, r²SCAN single point, 4 runs (spin-polarised, light settings): from 18 s (20 atoms, 5×5×5 k-mesh) to 96 s (40 atoms, 54 k-points) on 16 vCPUs, summing to 2.9 min.", "Our DFT code, r²SCAN single point (40 atoms, 64 k-points, spin-polarised, light settings): 8 s on one H100 GPU.", "Our DFT code, r²SCAN relaxation (20 atoms, 5×5×5 k-mesh, 4 steps): 89 s on 4 vCPUs (Intel Xeon).", "Our DFT code, r²SCAN single point with band energies (20 atoms, 5×5×5 k-mesh, bands at 29 k-points): 19 s on 16 vCPUs (AMD EPYC).", "Our DFT code, r²SCAN single point with density of states (20 atoms, 4×4×4 k-mesh, 8×8×8 k-mesh for the density of states): 47 s on 4 vCPUs (Intel Xeon Platinum 8375C).", "Our DFT code, r²SCAN+SOC single point with density of states (20 atoms, 4×4×4 k-mesh, 8×8×8 k-mesh for the density of states): 64 s on 16 vCPUs (AMD EPYC).", "Together these used 95 vCPU-minutes and 8 s of an H100."]}}